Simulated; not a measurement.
{"formula": "V12Rh3Pt", "space_group": "Pmmm", "property": "relaxed structure and formation energy", "method": {"name": "r²SCAN", "program": "dft", "known_error": "On alloys and other crystals with few anions or none in our tests, it missed measured formation enthalpies by 0.05 eV per atom and volumes by 1.5% on average. Its competing phases and elements may have used any of our builds. Put on one zero, their energies agreed within 0.13 meV per atom in nine of ten, but about one magnetic run in fifty ended in another state."}, "notes": ["A learned potential took the relaxation's first steps, and DFT finished it. No distortion of lower symmetry was looked for, except any that an order of spins or orbitals brings, so the crystal may be unstable against one.", "The values with spin–orbit coupling rest on a further run, with no atom moved. All the others leave it out.", "The hull is built from a list of measured and predicted phases of these elements, in the same method. Most of those were relaxed by a learned potential and then loosely by DFT, which in a few left the potential's cell as it was.", "In our tests the cohesive energies of 22 transition metals missed by 0.4 eV per atom on average, and a compound carries its elements' errors in proportion.", "The states at the Fermi level are averaged over about 0.1 eV.", "A label such as V1 counts that element's sites, in the structure's order.", "The formation energy is relative to bcc V, fcc Rh and fcc Pt.", "Our list of phases has no other structure of this formula, so none was compared."], "values": {"formation_energy_eV_per_atom": -0.395, "energy_above_hull_meV_per_atom": 2, "cohesive_energy_eV_per_atom": 5.27, "band_gap_eV": 0.0, "states_at_fermi_level_per_eV_per_atom": 0.72, "unenhanced_sommerfeld_coefficient_mJ_per_K2_per_mol_of_atoms": 1.69, "density_g_per_cm3": 8.61, "volume_Å3_per_atom": 13.45, "magnetic_order": "none", "formation_energy_with_spin_orbit_eV_per_atom": -0.399, "band_gap_with_spin_orbit_eV": 0.0, "states_at_fermi_level_with_spin_orbit_per_eV_per_atom": 0.72, "dimensions_of_bonding": 3, "is_polar": false, "nearest_neighbours_Å": {"V–V": 2.36, "V–Rh": 2.65, "V–Pt": 2.66}, "neighbours": {"V1 and V3": "10 V (2 at 2.37 to 2.38 and 8 at 2.90 to 2.91 Å) and 4 Rh at 2.66 Å", "V2 and V4": "10 V (2 at 2.36 to 2.40 and 8 at 2.91 to 2.93 Å), 2 Rh at 2.65 to 2.66 Å and 2 Pt at 2.66 Å", "V5": "10 V (2 at 2.37 to 2.39 and 8 at 2.90 to 2.93 Å), 3 Rh (1 at 2.65 and 2 at 2.66 Å) and 1 Pt at 2.67 Å", "Rh1 and Rh2": "12 V at 2.65 to 2.66 Å [icosahedron]", "Pt": "12 V (8 at 2.66 and 4 at 2.67 Å) [icosahedron]"}, "lowest_mixture_of_other_formulas": [{"formula": "V3Rh", "space_group": "Pm-3n", "share_of_atoms": 0.75, "formation_energy_eV_per_atom": -0.365, "structure_is_from": "the Materials Project"}, {"formula": "V3Pt", "space_group": "Pm-3n", "share_of_atoms": 0.25, "formation_energy_eV_per_atom": -0.492, "structure_is_from": "the Materials Project"}], "energy_above_that_mixture_meV_per_atom": 2}, "structure": {"cell": {"a": 4.756, "b": 4.756, "c": 9.511}, "sites": [["V", "2m", 0, 0.2501, 0], ["V", "2n", 0, 0.2481, 0.5], ["V", "2s", 0.5, 0, 0.1246], ["V", "2s", 0.5, 0, 0.3738], ["V", "4x", 0.2492, 0.5, 0.2483], ["Rh", "1f", 0.5, 0.5, 0], ["Rh", "2q", 0, 0, 0.2499], ["Pt", "1h", 0.5, 0.5, 0.5]], "relaxed_in": "r²SCAN", "before_relaxation": {"source": "a guess, made by putting other elements into another crystal's structure, and relaxing or resizing it with learned potentials", "space_group": "Pmmm", "cell": {"a": 4.761, "b": 4.762, "c": 9.526}, "sites": [["V", "2m", 0, 0.2498, 0], ["V", "2n", 0, 0.249, 0.5], ["V", "2s", 0.5, 0, 0.1251], ["V", "2s", 0.5, 0, 0.3744], ["V", "4x", 0.2494, 0.5, 0.2482], ["Rh", "1f", 0.5, 0.5, 0], ["Rh", "2q", 0, 0, 0.2501], ["Pt", "1h", 0.5, 0.5, 0.5]]}}, "notes_on_the_results": {"notes": ["The relaxed crystal is itself among the listed phases, one built by analogy with a form of V₁₂PtGe₃.", "No lower state came from starting with parallel or opposed spins."]}, "run_times": {"relaxation_and_ground_state": ["The learned potential PET-OMat, first guess at the structure, which DFT may not use (16 atoms): 8 s on 4 vCPUs (AMD EPYC).", "r²SCAN single point, 3 runs (16 atoms): from 17 s (144 k-points, light settings) to 24 s (48 k-points, spin-polarised) on 4 vCPUs, summing to 62 s.", "r²SCAN single point, 19 runs: from 11 s (16 atoms, 144 k-points, spin-polarised, light settings) to 45 s (32 atoms, 72 k-points, spin-polarised, light settings) on 16 vCPUs (AMD EPYC), summing to 5.5 min.", "r²SCAN relaxation (16 atoms, 180 k-points, 5 steps): 14 s on 16 vCPUs (AMD EPYC).", "r²SCAN single point with band energies (16 atoms, 196 k-points, bands at 207 k-points): 18 s on 16 vCPUs (AMD EPYC).", "r²SCAN single point with density of states (16 atoms, 108 k-points, 864-point k-mesh for the density of states): 12 s on 16 vCPUs (AMD EPYC).", "r²SCAN+SOC single point with density of states (16 atoms, 108 k-points, 864-point k-mesh for the density of states): 61 s on 16 vCPUs (AMD EPYC).", "Together these used 2.0 vCPU-hours."]}}